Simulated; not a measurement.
{"formula": "Sr4RhTaO8", "space_group": "Cmmm", "property": "point defect", "of": {"defect": "Sr vacancy", "site": ["Sr", "4j", 0, 0.1453, 0.5]}, "method": {"name": "HSE06 supercell at one k-point, with the atoms held where r²SCAN left them after a search in PBEsol, and corrected for its size", "program": "VASP 6.6.1, with our DFT code for the band gap and the permittivities, and pydefect 0.10.1 for the correction", "known_error": "This sort of defect wasn't checked systematically, but donors' levels deeper than 0.1 eV were 0.3 eV from measured ones on average, and anion vacancies' 0.5 eV; it binds localised holes less deeply than our study in r²SCAN, by up to 2 eV in the widest gaps."}, "notes": ["In such a compound of Rh and Ta, HSE06's gap may be too wide as well as too narrow, and the levels' depths err with it.", "The remaining notes are on the crystal's structure and ground state.", "In our tests on compounds of Rh, Ir, Pd, Pt or Au with oxygen or a halogen, the gap in r²SCAN was typically 30 to 50% narrower than HSE06's, which may itself be too wide."], "caution": "Some of these results are doubtful; see the notes after them.", "structure": {"cell": {"a": 5.574, "b": 12.697, "c": 5.568}, "sites": [["Sr", "4i", 0, 0.3524, 0], ["Sr", "4j", 0, 0.1453, 0.5], ["Rh", "2a", 0, 0, 0], ["Ta", "2c", 0.5, 0, 0.5], ["O", "4i", 0, 0.1642, 0], ["O", "4j", 0, 0.34, 0.5], ["O", "8o", 0.2529, 0, 0.2539]], "relaxed_in": "r²SCAN", "starting_structure": "a guess, made by putting other elements into another crystal's structure, and relaxing or resizing it with learned potentials"}, "values": {"host_band_gap_eV": 3.5, "stable_charges": [0, -1, -2], "further_charges_may_be_stable": true, "transition_levels": [{"charges": "0/-1", "above_valence_band_eV": null, "below_conduction_band_eV": null}, {"charges": "-1/-2", "above_valence_band_eV": 0.82, "below_conduction_band_eV": 2.68}]}, "ground_state": {"method": "r²SCAN", "program": "our DFT code", "energy_above_hull_meV_per_atom": 0, "magnetic_order": "none"}, "notes_on_the_results": {"notes": ["Charges from +2 to −2 were calculated, in a supercell of 84 atoms whose images lie 11.1 Å apart. There, at one mean-value k-point, away from Γ, VASP relaxed 28 defect structures with PBEsol, and then, with r²SCAN, the best at each charge that the defect held. A relaxation stops, often at its first step in the second functional, once it is predicted to gain under 4 meV more in the first or 8 meV in the second, and that gain is counted. One that runs out of steps may have up to 50 meV left. The size correction (after Kumagai and Oba) uses a static permittivity of 13 to 21 by axis. Of two sites it is on the one that is lowest at a charge of −2, by 0.20 eV in PBEsol. Its other charges were started only there, and on another site its levels may differ.", "VASP then ran HSE06 on two of the defect's structures and on the perfect cell, with the atoms held. Those are the states that were stable in r²SCAN or might become so, and the hybrid hasn't tested any other charge. The valence-band top is the perfect cell's highest level, moved by r²SCAN's step from its k-point to the true top, and the gap of 3.5 eV is HSE06's by our DFT code. These values leave out spin–orbit coupling, which hardly changes the ground state's gap.", "As the Fermi level rises through the gap, the defect's charge goes from 0 to −1, then −2. (0/−1) isn't settled: at a charge of 0, a further hole may well be held like the one before it, but this method can't show by how much. (−1/−2) lies 0.82 eV above the valence-band top and 2.68 eV below the conduction-band bottom. It isn't known whether the defect can turn positive.", "Counting from the valence-band top, the study from r²SCAN's energies, in the same gap, has (0/−1) not settled; (−1/−2) at 0.90 eV. That study's energy at a charge of −1 isn't plain r²SCAN's, whose self-interaction tends to spread a carrier. The trapped hole's energy is taken from its orbital, as calculated in the same structure without that carrier.", "At a charge of −2, its 9 nearest O (at first 2.47 to 2.79 Å away) move about 0.15 Å outwards. At a charge of −1, with one unpaired electron and 63% of the atoms' spin on one Rh, its 9 nearest O (at first 2.47 to 2.79 Å away) move by up to 0.2 Å outwards.", "With self-interaction taken out, the study in r²SCAN traps a hole 0.90 eV from the valence-band top, at a charge of −1. Methods can differ by half an eV or more on such a carrier, even on one structure.", "At a charge of +2 at least one starting structure didn't settle, or rearranged the whole cell, and is left out. At a charge of 0 or above, the vacancy's holes can bond the anions around it in many ways. So further starting structures brought those anions together, or moved one towards the empty site. The most promising new structures, if any, were also relaxed in r²SCAN, and count where it finds them clearly lower. A still lower one isn't ruled out."]}, "run_times": {"this_property": ["Our DFT code, r²SCAN single point (14 atoms, 48 k-points): 13 s on 4 vCPUs (Intel Xeon).", "Our DFT code, HSE06 single point with band energies (14 atoms, 48 k-points, bands at 3 k-points): 2.2 min on 16 vCPUs (Intel Xeon).", "Our DFT code, r²SCAN single point with band energies (14 atoms, 162 k-points, bands at 4 k-points): 22 s on 4 vCPUs (Intel Xeon).", "Our DFT code, r²SCAN DFPT Γ-point phonons, permittivity and Born charges with their ground state (14 atoms, 96 k-points, further k-points of its own for the field's response): 52 s on 16 vCPUs (AMD EPYC).", "pydefect, finite-size charge corrections, 25 runs: 2 to 4 s each on 4 vCPUs, summing to 63 s.", "Its runs, timed or not, include those on the perfect crystal, and the semilocal search for the defect's structures."]}}